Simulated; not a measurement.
{"formula": "SrY2O4", "space_group": "Pnma", "property": "large polarons", "method": {"name": "r²SCAN, by Fröhlich's model and Feynman's solution of it, from the band masses, the Born charges and the vibrations at Γ", "program": "dft", "known_error": "In our tests on six simple semiconductors and halides, the electrons' coupling lay within 20% of the value that follows from measurements in five (listed by Devreese, arXiv:cond-mat/0004497) and was half of it in CuCl (whose measured phonon we took from memory), and holes, edges of d or f bands and compounds of Pb, Bi or Po weren't tested."}, "notes": ["Masses are in electron masses, at the polar phonons' energy from each band edge, and α is the Fröhlich coupling. The model leaves out short-range forces, which can trap a carrier whatever its α.", "The remaining notes are on the crystal's structure and ground state.", "The gap in r²SCAN is typically 20 to 30% too narrow, by our tests."], "values": {"electron_frohlich_coupling": 2.82, "electron_polaron_binding_meV": 185, "electron_polaron_mass_m_e": 1.5, "hole_frohlich_coupling": 5.09, "hole_polaron_binding_meV": 348, "hole_polaron_mass_m_e": null, "mean_longitudinal_polar_phonon_meV": 63}, "structure": {"cell": {"a": 10.073, "b": 3.409, "c": 11.921}, "sites": [["Sr", "4c", 0.2472, 0.25, 0.1496], ["Y", "4c", 0.0769, 0.25, 0.3879], ["Y", "4c", 0.0771, 0.25, 0.8895], ["O", "4c", 0.075, 0.25, 0.5774], ["O", "4c", 0.2886, 0.25, 0.825], ["O", "4c", 0.3743, 0.25, 0.5199], ["O", "4c", 0.4855, 0.25, 0.2839]], "relaxed_in": "r²SCAN", "starting_structure": "a measured one from the Crystallography Open Database"}, "ground_state": {"method": "r²SCAN", "program": "dft", "energy_above_hull_meV_per_atom": 0, "magnetic_order": "none"}, "notes_on_the_results": {"notes": ["ε∞ is 3.86 and ε₀ is 18.7, and 1/ε∞ − 1/ε₀, as a mean over directions, is 0.206. The longitudinal polar modes that screen most lie between 49 and 77 meV.", "Electrons, at Γ: the conductivity mass is 0.82, and α uses ⟨√m⟩² = 0.83. Summed over the polar modes, α is 2.82, and with a mean phonon of 63 meV the length √(ħ/2mω) is 8.5 Å. The polaron is bound by 185 meV, and its mass is 1.5.", "Holes, at Γ: the conductivity mass is 3.1, and α uses ⟨√m⟩² = 2.7. Summed over the polar modes, α is 5.09, and with a mean phonon of 63 meV the length √(ħ/2mω) is 4.7 Å. The polaron is bound by 348 meV, and its mass is 13. So heavy a carrier, with so short a length, may really be a small polaron, which this model doesn't describe. The band is no ellipsoid, and by a rough estimate its warping could change the polaron's mass by over a fifth. So the polaron's mass counts as no value.", "Each band within 0.12 eV of an edge is calculated out to 0.4 Å⁻¹ from it, and interpolated smoothly between the calculated directions. The conductivity mass is from the carriers' mean squared speed in those bands, by Boltzmann's weights. Their kT is set to two fifths of the phonons' energy, so that a parabolic band's current would be carried at that energy.", "For the coupling and the range of masses, a band is taken as a parabola in each direction, which understates α and the polaron's mass where it flattens further out. Where it doesn't reach the phonons' energy, the parabola is fitted where it comes nearest to that, and is rough. In the coupling, a split-off band counts by its Boltzmann factor at 300 K, or is left out if it's over 0.04 eV away and flat in some direction. A polaron's mass is the conductivity mass times the factor that Feynman's whole solution gives for the ellipsoid that best fits its band."]}, "run_times": {"this_property": ["r²SCAN DFPT Γ-point phonons, permittivity and Born charges with their ground state (28 atoms, 24 k-points, 24-point k-mesh for the field's response in a reduced basis): 8.4 min on 16 vCPUs (AMD EPYC).", "r²SCAN single point with band energies (28 atoms, 24 k-points, bands at 56 k-points): 26 s on 16 vCPUs (AMD EPYC).", "Together these used 2.4 vCPU-hours."]}}